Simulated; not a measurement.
{"material": "amorphous Hf₅₄Al₄₆ oxide", "family": "amorphous high-κ oxides", "design": {"base": "Hf", "second": "Al", "second_percent": 46, "third": null, "third_percent": 0, "fourth": null, "fourth_percent": 0, "nitrogen": 0}, "nominal_atomic_percent": {"Al": 16.61, "Hf": 19.49, "O": 63.9}, "method": "One cell of this glass, which learned potentials quenched from the melt and DFT then relaxed. One cell's values scatter about the glass's. Springs kept the hot anions from pairing. So fast a quench leaves more disorder than a real glass has, and the composition may really crystallise or unmix. VASP then calculated the cells in r²SCAN+rVV10 at one k-point, without spin. A cell counts as relaxed if no force is over 0.15 eV/Å. A learned potential proposes how the ions follow a strain or a field, and directions in which it slides are pinned. That can leave one cell's modulus a fifth too high. The moduli are Voigt's averages, an upper bound. Neighbours are counted within 1.32 times the cation's usual distance to its three nearest anions, and their means are over the cations. The mean bond length averages each kind of bond's median. The formation energy is from the elements' crystals and molecules, whose runs had their own cutoff and k-meshes, with no correction. The electrons' responses are plain r²SCAN's. The spectrum is of independent electrons on a finer mesh, with the empty bands raised by HSE06's shift. Tauc's line is fitted where α is 30,000 to 200,000 per cm, and no gap is given where it ends well below the cells' lowest transitions. The index is at 633 nm, from ε∞ in a finite field, with that spectrum's dispersion.", "check_against_measurements": {"summary": "Against measurements on dense films and bulk glasses of oxides and oxynitrides, this method's mean error, and its root-mean-square error in a change, were: density 1% low and 5% (45 cases); Young's modulus 18% low and 21% (29 cases); index 1% high and 3% (34 cases); dielectric constant κ 3% low and 37% (76 cases); Tauc gap 13% low and 23% (31 cases, and 1 with no value). Over amorphous materials of all sorts, they were 1% high and 2% for 50 bond lengths, and 1% high and 13% for 53 coordination numbers. No formation energy or thermal conductivity was compared.", "properties": {"density": {"bar": "met", "least_change_taken_as_resolved": "12%"}, "Young's modulus": {"bar": "missed, with an error in a change of 21% (23% among films), against a bar of 11% and 64% for predicting no change", "least_change_taken_as_resolved": "26%"}, "refractive index": {"bar": "missed, with an error in a change of 4.1% among films, against a bar of 3.5% and 19% for predicting no change", "least_change_taken_as_resolved": "7%"}, "dielectric constant κ": {"bar": "missed, with an error in a change of 37% (45% among films), against a bar of 15% and 90% for predicting no change", "least_change_taken_as_resolved": "57%"}, "Tauc gap": {"bar": "missed, with an error in a change of 23%, against a bar of 9% and 39% for predicting no change", "least_change_taken_as_resolved": "26%"}, "mean bond length": {"bar": "missed, with an error in a change of 2.7% among films, against a bar of 2% and 22% for predicting no change", "least_change_taken_as_resolved": "4%"}, "mean coordination number": {"bar": "missed, with an error in a change of 13% (15% among films), against a bar of 10% and 69% for predicting no change", "least_change_taken_as_resolved": "17%"}}}, "atoms_in_the_cell": {"Al": 16, "Hf": 19, "O": 62}, "density_g_per_cm3": 6.944, "youngs_modulus_gpa": 136.474, "mean_coordination": 5.486, "mean_bond_length_angstrom": 1.996, "formation_energy_ev_per_atom": -3.496, "static_dielectric_constant": 13.539, "refractive_index": 1.918, "tauc_gap_ev": 5.716, "bulk_modulus_gpa": 113.617, "shear_modulus_gpa": 52.498, "electronic_dielectric_constant": 3.59, "hse06_gap_between_levels_at_gamma_ev": 5.451, "failures": [], "structure_from_the_learned_potential": {"cubic_cell_side_angstrom": 10.5, "positions_angstrom": {"Al": [[6.109, 0.987, 6.804], [4.015, 5.702, 2.984], [1.147, 2.324, 1.703], [9.504, 1.266, 9.762], [2.311, 1.237, 10.003], [1.028, 5.394, 0.992], [6.826, 7.646, 9.742], [6.194, 8.851, 7.175], [1.253, 9.047, 5.751], [9.701, 4.208, 6.458], [2.039, 5.325, 5.39], [4.238, 10.02, 0.901], [3.304, 7.331, 7.505], [6.646, 0.179, 9.94], [10.229, 4.756, 3.441], [7.714, 2.388, 1.018]], "Hf": [[1.917, 7.746, 2.7], [10.037, 1.273, 6.531], [9.847, 0.013, 1.963], [6.468, 5.688, 6.963], [3.818, 5.709, 10.189], [6.937, 4.983, 2.668], [6.612, 8.26, 2.301], [4.625, 2.581, 1.853], [1.245, 8.56, 9.696], [1.992, 4.105, 8.058], [9.297, 7.024, 7.206], [8.571, 4.824, 9.652], [8.156, 9.17, 4.908], [5.356, 2.943, 9.038], [3.105, 0.395, 7.35], [2.861, 0.467, 3.641], [4.427, 2.979, 5.223], [9.573, 7.507, 1.575], [7.992, 2.192, 4.126]], "O": [[10.466, 7.932, 8.446], [2.107, 6.107, 6.95], [6.663, 2.675, 2.598], [4.944, 4.246, 3.171], [7.481, 7.734, 6.417], [2.273, 9.058, 4.276], [8.843, 2.88, 10.007], [3.319, 2.514, 3.498], [2.833, 6.284, 4.147], [8.373, 9.332, 2.695], [3.981, 0.442, 9.938], [6.258, 1.838, 5.164], [7.303, 10.187, 6.399], [6.707, 9.144, 8.875], [9.002, 1.879, 2.29], [9.756, 5.658, 0.494], [0.331, 6.261, 2.807], [1.04, 0.973, 2.856], [10.202, 9.29, 0.403], [0.48, 1.399, 0.283], [2.785, 3.859, 5.974], [6.353, 8.915, 4.135], [2.724, 2.201, 0.96], [6.612, 1.325, 8.504], [7.409, 4.391, 0.876], [1.769, 10.35, 8.995], [0.438, 2.994, 7.125], [10.093, 8.317, 5.717], [9.116, 0.514, 4.691], [0.674, 3.923, 2.137], [8.785, 2.792, 5.892], [8.04, 6.706, 2.896], [7.829, 7.737, 0.624], [4.722, 2.201, 7.195], [5.451, 6.612, 2.584], [5.46, 6.701, 10.175], [5.893, 9.482, 0.789], [6.755, 4.253, 8.457], [4.646, 3.922, 0.315], [9.53, 0.588, 8.211], [9.982, 5.127, 8.041], [2.565, 2.226, 8.552], [2.547, 8.81, 6.942], [1.083, 7.244, 0.773], [1.203, 0.27, 6.154], [5.089, 7.298, 7.209], [3.497, 0.986, 5.421], [1.766, 4.763, 9.96], [8.237, 0.559, 0.303], [2.942, 9.019, 1.517], [6.069, 1.854, 0.306], [2.925, 7.382, 9.238], [5.566, 4.641, 5.648], [0.231, 8.789, 2.816], [4.919, 10.095, 7.122], [0.335, 4.84, 5.109], [8.573, 4.171, 3.621], [2.906, 5.838, 1.622], [3.99, 4.65, 8.433], [7.821, 6.585, 8.676], [4.408, 0.535, 2.356], [8.354, 5.407, 6.208]]}}, "structure_relaxed_by_dft": {"cubic_cell_side_angstrom": 10.481, "positions_angstrom": {"Al": [[6.109, 0.987, 6.776], [3.998, 5.687, 2.985], [1.141, 2.324, 1.703], [9.486, 1.249, 9.741], [2.3, 1.254, 9.975], [1.025, 5.389, 0.993], [6.814, 7.636, 9.719], [6.199, 8.835, 7.142], [1.262, 9.038, 5.746], [9.68, 4.173, 6.456], [2.035, 5.319, 5.387], [4.224, 10.015, 0.874], [3.304, 7.325, 7.5], [6.646, 0.18, 9.909], [10.211, 4.755, 3.449], [7.704, 2.409, 1.012]], "Hf": [[1.906, 7.738, 2.698], [9.996, 1.237, 6.517], [9.821, 0.013, 1.97], [6.46, 5.676, 6.96], [3.809, 5.696, 10.169], [6.91, 4.972, 2.7], [6.582, 8.245, 2.287], [4.622, 2.577, 1.839], [1.251, 8.556, 9.697], [1.954, 4.111, 8.039], [9.296, 6.998, 7.195], [8.535, 4.815, 9.646], [8.15, 9.133, 4.876], [5.313, 2.922, 9.017], [3.116, 0.413, 7.333], [2.861, 0.466, 3.622], [4.416, 2.975, 5.197], [9.545, 7.491, 1.578], [7.976, 2.18, 4.113]], "O": [[10.469, 7.861, 8.462], [2.102, 6.103, 6.947], [6.645, 2.679, 2.593], [4.911, 4.225, 3.169], [7.481, 7.707, 6.393], [2.273, 9.045, 4.265], [8.83, 2.871, 9.972], [3.296, 2.498, 3.48], [2.818, 6.273, 4.143], [8.334, 9.317, 2.686], [3.986, 0.476, 9.897], [6.24, 1.826, 5.139], [7.316, 10.175, 6.37], [6.706, 9.131, 8.846], [8.988, 1.895, 2.278], [9.735, 5.649, 0.506], [0.33, 6.262, 2.826], [1.038, 0.971, 2.846], [10.182, 9.279, 0.408], [0.48, 1.411, 0.274], [2.784, 3.854, 5.966], [6.329, 8.876, 4.137], [2.717, 2.193, 0.959], [6.6, 1.331, 8.481], [7.401, 4.388, 0.898], [1.769, 10.344, 8.976], [0.433, 2.95, 7.117], [10.089, 8.303, 5.715], [9.109, 0.501, 4.65], [0.677, 3.928, 2.144], [8.764, 2.768, 5.878], [8.01, 6.704, 2.901], [7.809, 7.733, 0.622], [4.717, 2.198, 7.164], [5.435, 6.589, 2.596], [5.461, 6.687, 10.174], [5.878, 9.475, 0.767], [6.726, 4.247, 8.465], [4.629, 3.912, 0.313], [9.519, 0.542, 8.204], [9.983, 5.085, 8.039], [2.593, 2.251, 8.538], [2.555, 8.802, 6.93], [1.074, 7.238, 0.782], [1.207, 0.28, 6.143], [5.086, 7.289, 7.207], [3.5, 0.982, 5.401], [1.759, 4.76, 9.948], [8.223, 0.559, 0.311], [2.914, 9.025, 1.487], [6.065, 1.859, 0.303], [2.928, 7.376, 9.232], [5.584, 4.633, 5.614], [0.215, 8.778, 2.822], [4.927, 10.079, 7.091], [0.333, 4.82, 5.119], [8.56, 4.166, 3.623], [2.893, 5.833, 1.621], [3.974, 4.654, 8.412], [7.813, 6.574, 8.661], [4.413, 0.53, 2.338], [8.344, 5.376, 6.226]]}}, "run_times": ["melt and quench on the learned potential PET-MAD-S 1.6 (with VASP's single points, to correct its pressure), 5 runs (97 atoms): 5,358 to 7,138 s each on 4 vCPUs (AMD EPYC, Intel Xeon).", "r²SCAN+rVV10 relaxation in VASP, 6 runs (97 atoms): 229 to 398 s each on 16 vCPUs (AMD EPYC, Intel Xeon).", "r²SCAN response to a field in VASP, 4 runs (97 atoms): 876 to 1,754 s each on 16 vCPUs (AMD EPYC, Intel Xeon).", "r²SCAN+rVV10 force constants in VASP, 4 runs (97 atoms): 421 to 874 s each on 16 vCPUs (AMD EPYC, Intel Xeon).", "r²SCAN+rVV10 elastic constants in VASP, 6 runs (97 atoms): 672 to 1,707 s each on 16 vCPUs (AMD EPYC, Intel Xeon).", "HSE06 levels in VASP, 4 runs (97 atoms): 92 to 230 s each on 16 vCPUs (AMD EPYC, Intel Xeon).", "r²SCAN optical spectrum in VASP, 4 runs (97 atoms): 379 to 540 s each on 16 vCPUs (AMD EPYC, Intel Xeon).", "melt and quench on the learned potential PET-MAD-S 1.6 (97 atoms): 4,944 s on 4 vCPUs (AMD EPYC)."]}